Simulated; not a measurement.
{"material": "amorphous TbYO₃ on GaN", "family": "amorphous insulators on GaN and silicon carbide", "design": {"channel": "GaN", "host": "Tb", "guest": "Y", "share": 0.5, "nitrogen": 0}, "what": "one periodic stack of amorphous TbYO₃ and GaN(0001), with two interfaces", "formula": "Ga120Tb20Y20H18N120O69", "method": "Quenched from the melt with the learned potential PET-MAD, and partly relaxed in r²SCAN (our DFT code) with the channel's inner planes held. The barriers use this stack's line-up, HSE06 edges for the channel, and dielectric-dependent PBE0 edges for the vibrating glass. The channel is two mirrored halves, whose backs are capped with hydrogen and face each other across a gap.", "check_against_measurements": {"summary": "Barriers for holes were compared with 18 photoemission values from three groups, mostly of simple oxides on GaN. A change of insulator within one group's values was 0.63 eV off, against 1.03 eV for predicting no change, but among the metal oxides alone it was hardly better than predicting no change. Barriers for electrons failed the same check (1.6 eV off, no better than no change), and oxynitrides, the interface's own dipole and the other properties are unchecked.", "properties": {"barrier for holes": {"bar": "missed, with an error in a change of 0.63 eV, where 0.5 was allowed and predicting no change gives 1.03", "least_change_taken_as_resolved": "0.65 eV"}}, "failed": {"barrier for electrons": "an error in a change of 1.63 eV, against a bar of 0.50 and 1.60 for predicting no change"}}, "known_limit": "Against 12 measured cases on GaN and SiC, ten of this method's conduction edges were within about 0.8 eV, as often high as low. MgO's was about 3 eV too low, and that of an oxide of Al and Ti 1.5 eV too high. So a change in the barrier for electrons between insulators was no better than predicting none. Where our DFT code holds a lanthanide's 4f shell in the core, it uses pslibrary's PAW files with an added f projector. That projector was set by agreement with VASP, so a repeat in VASP isn't wholly independent.", "caveats": ["The learned potential treated Tb as Y. DFT has Tb with its 4f shell in the core, so the edges leave out any 4f levels.", "By our own rule, a cell is partly crystallised if its cations' strongest Bragg peak is over half a perfect crystal's. Glassy ones have 0.15 to 0.4 of it, and some lie between.", "The hybrid's gaps of these glasses can miss those of real films by about 2 eV either way. Silica's is 9.9 eV against a measured 8.9 (Afanas'ev and Stesmans, 2000), and MgO's barriers on GaN are 2.3 eV for holes and 0.1 for electrons, against a measured 1.2 and 2.8 (Supardan and colleagues, 2019)."], "quench_ps": 13.8, "partly_crystallised": false, "strongest_bragg_peak_of_the_cations": 0.413, "barriers_ev": {"electrons": 0.903, "holes": 1.571}, "r2scan_gap_at_one_k_point_ev": 2.283, "largest_force_left_ev_angstrom": 0.2, "structure_from_learned_potential": {"lattice_angstrom": [[9.567, 5.524, 0.0], [-9.567, 5.524, 0.0], [0.0, 0.0, 45.809]], "sites_fractional": [["Ga", 0.9884, 0.4937, 0.6117], ["Ga", 0.1758, 0.8317, 0.6116], ["Ga", 0.9987, 0.0059, 0.6125], ["Ga", 0.1724, 0.3408, 0.6125], ["Ga", 0.3296, 0.6644, 0.6126], ["Ga", 0.3198, 0.1595, 0.6117], ["Ga", 0.5053, 0.5025, 0.616], ["Ga", 0.6559, 0.8321, 0.6118], ["Ga", 0.5035, 0.0159, 0.6109], ["Ga", 0.6635, 0.3372, 0.6146], ["Ga", 0.8384, 0.681, 0.6129], ["Ga", 0.8391, 0.1666, 0.6112], ["N", 0.1606, 0.659, 0.5983], ["N", 0.3325, 0.0017, 0.597], ["N", 0.1617, 0.1705, 0.5976], ["N", 0.3417, 0.5054, 0.5987], ["N", 0.4922, 0.8387, 0.5986], ["N", 0.4938, 0.3298, 0.6005], ["N", 0.6661, 0.6697, 0.5992], ["N", 0.828, 0.9949, 0.5979], ["N", 0.6755, 0.1777, 0.5985], ["N", 0.8266, 0.5055, 0.5991], ["N", 0.0098, 0.842, 0.5991], ["N", 0.003, 0.3356, 0.5981], ["Ga", 0.166, 0.6654, 0.5557], ["Ga", 0.333, 0.0001, 0.555], ["Ga", 0.1659, 0.1672, 0.5555], ["Ga", 0.3352, 0.5008, 0.5563], ["Ga", 0.4986, 0.8338, 0.5559], ["Ga", 0.4994, 0.3334, 0.5569], ["Ga", 0.6661, 0.6664, 0.5564], ["Ga", 0.8327, 0.999, 0.5556], ["Ga", 0.6683, 0.1689, 0.5558], ["Ga", 0.8319, 0.5006, 0.5562], ["Ga", 0.0015, 0.8347, 0.5562], ["Ga", 0.001, 0.3338, 0.5557], ["N", 0.0, 0.5, 0.5418], ["N", 0.1667, 0.8333, 0.5418], ["N", 0.0, 0.0, 0.5418], ["N", 0.1667, 0.3333, 0.5418], ["N", 0.3333, 0.6667, 0.5418], ["N", 0.3333, 0.1667, 0.5418], ["N", 0.5, 0.5, 0.5418], ["N", 0.6667, 0.8333, 0.5418], ["N", 0.5, 0.0, 0.5418], ["N", 0.6667, 0.3333, 0.5418], ["N", 0.8333, 0.6667, 0.5418], ["N", 0.8333, 0.1667, 0.5418], ["Ga", 0.0, 0.5, 0.4991], ["Ga", 0.1667, 0.8333, 0.4991], ["Ga", 0.0, 0.0, 0.4991], ["Ga", 0.1667, 0.3333, 0.4991], ["Ga", 0.3333, 0.6667, 0.4991], ["Ga", 0.3333, 0.1667, 0.4991], ["Ga", 0.5, 0.5, 0.4991], ["Ga", 0.6667, 0.8333, 0.4991], ["Ga", 0.5, 0.0, 0.4991], ["Ga", 0.6667, 0.3333, 0.4991], ["Ga", 0.8333, 0.6667, 0.4991], ["Ga", 0.8333, 0.1667, 0.4991], ["N", 0.1667, 0.6667, 0.4851], ["N", 0.3333, 1.0, 0.4851], ["N", 0.1667, 0.1667, 0.4851], ["N", 0.3333, 0.5, 0.4851], ["N", 0.5, 0.8333, 0.4851], ["N", 0.5, 0.3333, 0.4851], ["N", 0.6667, 0.6667, 0.4851], ["N", 0.8333, 1.0, 0.4851], ["N", 0.6667, 0.1667, 0.4851], ["N", 0.8333, 0.5, 0.4851], ["N", 0.0, 0.8333, 0.4851], ["N", 1.0, 0.3333, 0.4851], ["Ga", 0.1667, 0.6667, 0.4424], ["Ga", 0.3333, 1.0, 0.4424], ["Ga", 0.1667, 0.1667, 0.4424], ["Ga", 0.3333, 0.5, 0.4424], ["Ga", 0.5, 0.8333, 0.4424], ["Ga", 0.5, 0.3333, 0.4424], ["Ga", 0.6667, 0.6667, 0.4424], ["Ga", 0.8333, 1.0, 0.4424], ["Ga", 0.6667, 0.1667, 0.4424], ["Ga", 0.8333, 0.5, 0.4424], ["Ga", 0.0, 0.8333, 0.4424], ["Ga", 1.0, 0.3333, 0.4424], ["N", 0.0, 0.5, 0.4284], ["N", 0.1667, 0.8333, 0.4284], ["N", 0.0, 0.0, 0.4284], ["N", 0.1667, 0.3333, 0.4284], ["N", 0.3333, 0.6667, 0.4284], ["N", 0.3333, 0.1667, 0.4284], ["N", 0.5, 0.5, 0.4284], ["N", 0.6667, 0.8333, 0.4284], ["N", 0.5, 0.0, 0.4284], ["N", 0.6667, 0.3333, 0.4284], ["N", 0.8333, 0.6667, 0.4284], ["N", 0.8333, 0.1667, 0.4284], ["Ga", 0.0, 0.5, 0.3857], ["Ga", 0.1667, 0.8333, 0.3857], ["Ga", 0.0, 0.0, 0.3857], ["Ga", 0.1667, 0.3333, 0.3857], ["Ga", 0.3333, 0.6667, 0.3857], ["Ga", 0.3333, 0.1667, 0.3857], ["Ga", 0.5, 0.5, 0.3857], ["Ga", 0.6667, 0.8333, 0.3857], ["Ga", 0.5, 0.0, 0.3857], ["Ga", 0.6667, 0.3333, 0.3857], ["Ga", 0.8333, 0.6667, 0.3857], ["Ga", 0.8333, 0.1667, 0.3857], ["N", 0.1667, 0.6667, 0.3717], ["N", 0.3333, 1.0, 0.3717], ["N", 0.1667, 0.1667, 0.3717], ["N", 0.3333, 0.5, 0.3717], ["N", 0.5, 0.8333, 0.3717], ["N", 0.5, 0.3333, 0.3717], ["N", 0.6667, 0.6667, 0.3717], ["N", 0.8333, 1.0, 0.3717], ["N", 0.6667, 0.1667, 0.3717], ["N", 0.8333, 0.5, 0.3717], ["N", 0.0, 0.8333, 0.3717], ["N", 1.0, 0.3333, 0.3717], ["H", 0.3333, 1.0, 0.3495], ["H", 0.1667, 0.1667, 0.3495], ["H", 0.3333, 0.5, 0.3495], ["H", 0.5, 0.8333, 0.3495], ["H", 0.6667, 0.6667, 0.3495], ["H", 0.6667, 0.1667, 0.3495], ["H", 0.8333, 0.5, 0.3495], ["H", 0.0, 0.8333, 0.3495], ["H", 1.0, 0.3333, 0.3495], ["Ga", 0.0018, 0.5016, 0.0005], ["Ga", 0.1725, 0.8336, 0.001], ["Ga", 0.9988, 0.988, 0.998], ["Ga", 0.1646, 0.3286, 0.9992], ["Ga", 0.3331, 0.6626, 0.9991], ["Ga", 0.3322, 0.1656, 0.9992], ["Ga", 0.4979, 0.4964, 0.0011], ["Ga", 0.6671, 0.8327, 0.9997], ["Ga", 0.5015, 0.9979, 0.9993], ["Ga", 0.6644, 0.3305, 0.0006], ["Ga", 0.8324, 0.6616, 0.0026], ["Ga", 0.8339, 0.1636, 0.9984], ["N", 0.169, 0.6652, 0.0145], ["N", 0.3377, 0.0022, 0.0139], ["N", 0.1625, 0.1607, 0.0129], ["N", 0.3299, 0.4952, 0.0138], ["N", 0.4994, 0.8306, 0.0134], ["N", 0.4987, 0.331, 0.0145], ["N", 0.6652, 0.6654, 0.0143], ["N", 0.8357, 0.9981, 0.0129], ["N", 0.668, 0.1632, 0.0135], ["N", 0.8325, 0.4947, 0.0148], ["N", 0.0022, 0.8282, 0.0146], ["N", 0.9991, 0.3312, 0.013], ["Ga", 0.1672, 0.6665, 0.0567], ["Ga", 0.3345, 0.0009, 0.0565], ["Ga", 0.166, 0.1657, 0.0559], ["Ga", 0.3325, 0.4994, 0.0565], ["Ga", 0.4998, 0.833, 0.0562], ["Ga", 0.4998, 0.3328, 0.0568], ["Ga", 0.6662, 0.6668, 0.0569], ["Ga", 0.8342, 0.0001, 0.0559], ["Ga", 0.6671, 0.1659, 0.0562], ["Ga", 0.8334, 0.4989, 0.0571], ["Ga", 0.0008, 0.8336, 0.0569], ["Ga", 0.9998, 0.3327, 0.0561], ["N", 0.0, 0.5, 0.0707], ["N", 0.1667, 0.8333, 0.0707], ["N", 0.0, 0.0, 0.0707], ["N", 0.1667, 0.3333, 0.0707], ["N", 0.3333, 0.6667, 0.0707], ["N", 0.3333, 0.1667, 0.0707], ["N", 0.5, 0.5, 0.0707], ["N", 0.6667, 0.8333, 0.0707], ["N", 0.5, 0.0, 0.0707], ["N", 0.6667, 0.3333, 0.0707], ["N", 0.8333, 0.6667, 0.0707], ["N", 0.8333, 0.1667, 0.0707], ["Ga", 0.0, 0.5, 0.1134], ["Ga", 0.1667, 0.8333, 0.1134], ["Ga", 0.0, 0.0, 0.1134], ["Ga", 0.1667, 0.3333, 0.1134], ["Ga", 0.3333, 0.6667, 0.1134], ["Ga", 0.3333, 0.1667, 0.1134], ["Ga", 0.5, 0.5, 0.1134], ["Ga", 0.6667, 0.8333, 0.1134], ["Ga", 0.5, 0.0, 0.1134], ["Ga", 0.6667, 0.3333, 0.1134], ["Ga", 0.8333, 0.6667, 0.1134], ["Ga", 0.8333, 0.1667, 0.1134], ["N", 0.1667, 0.6667, 0.1274], ["N", 0.3333, 1.0, 0.1274], ["N", 0.1667, 0.1667, 0.1274], ["N", 0.3333, 0.5, 0.1274], ["N", 0.5, 0.8333, 0.1274], ["N", 0.5, 0.3333, 0.1274], ["N", 0.6667, 0.6667, 0.1274], ["N", 0.8333, 1.0, 0.1274], ["N", 0.6667, 0.1667, 0.1274], ["N", 0.8333, 0.5, 0.1274], ["N", 0.0, 0.8333, 0.1274], ["N", 1.0, 0.3333, 0.1274], ["Ga", 0.1667, 0.6667, 0.1701], ["Ga", 0.3333, 1.0, 0.1701], ["Ga", 0.1667, 0.1667, 0.1701], ["Ga", 0.3333, 0.5, 0.1701], ["Ga", 0.5, 0.8333, 0.1701], ["Ga", 0.5, 0.3333, 0.1701], ["Ga", 0.6667, 0.6667, 0.1701], ["Ga", 0.8333, 1.0, 0.1701], ["Ga", 0.6667, 0.1667, 0.1701], ["Ga", 0.8333, 0.5, 0.1701], ["Ga", 0.0, 0.8333, 0.1701], ["Ga", 1.0, 0.3333, 0.1701], ["N", 0.0, 0.5, 0.1841], ["N", 0.1667, 0.8333, 0.1841], ["N", 0.0, 0.0, 0.1841], ["N", 0.1667, 0.3333, 0.1841], ["N", 0.3333, 0.6667, 0.1841], ["N", 0.3333, 0.1667, 0.1841], ["N", 0.5, 0.5, 0.1841], ["N", 0.6667, 0.8333, 0.1841], ["N", 0.5, 0.0, 0.1841], ["N", 0.6667, 0.3333, 0.1841], ["N", 0.8333, 0.6667, 0.1841], ["N", 0.8333, 0.1667, 0.1841], ["Ga", 0.0, 0.5, 0.2268], ["Ga", 0.1667, 0.8333, 0.2268], ["Ga", 0.0, 0.0, 0.2268], ["Ga", 0.1667, 0.3333, 0.2268], ["Ga", 0.3333, 0.6667, 0.2268], ["Ga", 0.3333, 0.1667, 0.2268], ["Ga", 0.5, 0.5, 0.2268], ["Ga", 0.6667, 0.8333, 0.2268], ["Ga", 0.5, 0.0, 0.2268], ["Ga", 0.6667, 0.3333, 0.2268], ["Ga", 0.8333, 0.6667, 0.2268], ["Ga", 0.8333, 0.1667, 0.2268], ["N", 0.1667, 0.6667, 0.2408], ["N", 0.3333, 1.0, 0.2408], ["N", 0.1667, 0.1667, 0.2408], ["N", 0.3333, 0.5, 0.2408], ["N", 0.5, 0.8333, 0.2408], ["N", 0.5, 0.3333, 0.2408], ["N", 0.6667, 0.6667, 0.2408], ["N", 0.8333, 1.0, 0.2408], ["N", 0.6667, 0.1667, 0.2408], ["N", 0.8333, 0.5, 0.2408], ["N", 0.0, 0.8333, 0.2408], ["N", 1.0, 0.3333, 0.2408], ["H", 0.3333, 1.0, 0.263], ["H", 0.1667, 0.1667, 0.263], ["H", 0.3333, 0.5, 0.263], ["H", 0.5, 0.8333, 0.263], ["H", 0.6667, 0.6667, 0.263], ["H", 0.6667, 0.1667, 0.263], ["H", 0.8333, 0.5, 0.263], ["H", 0.0, 0.8333, 0.263], ["H", 1.0, 0.3333, 0.263], ["Tb", 0.4612, 0.8764, 0.6727], ["O", 0.9772, 0.2764, 0.8376], ["O", 0.3261, 0.6557, 0.9589], ["O", 0.6937, 0.7786, 0.8377], ["O", 0.3383, 0.1816, 0.9593], ["O", 0.174, 0.1821, 0.9024], ["O", 0.076, 0.0128, 0.7117], ["Y", 0.6428, 0.8977, 0.8082], ["Y", 0.1075, 0.2067, 0.6855], ["Tb", 0.9093, 0.4011, 0.8078], ["Tb", 0.7033, 0.4055, 0.7501], ["O", 0.8396, 0.0451, 0.7866], ["Y", 0.794, 0.9562, 0.6775], ["O", 0.006, 0.513, 0.9599], ["O", 0.4876, 0.283, 0.7633], ["O", 0.3592, 0.9915, 0.9], ["O", 0.9923, 0.0166, 0.6535], ["Y", 0.2683, 0.1236, 0.7436], ["O", 0.1615, 0.476, 0.7039], ["Tb", 0.0067, 0.7407, 0.9362], ["Y", 0.4412, 0.9253, 0.8606], ["O", 0.9393, 0.7398, 0.8383], ["O", 0.6425, 0.0488, 0.8399], ["O", 0.2666, 0.1103, 0.6507], ["Tb", 0.7588, 0.0623, 0.7439], ["O", 0.8235, 0.6496, 0.9626], ["O", 0.4289, 0.7262, 0.7117], ["Tb", 0.0841, 0.8969, 0.6725], ["O", 0.3203, 0.6549, 0.6536], ["O", 0.1587, 0.3225, 0.9576], ["O", 0.0801, 0.3937, 0.7821], ["O", 0.0205, 0.8446, 0.8939], ["O", 0.6537, 0.3413, 0.6568], ["O", 0.205, 0.8147, 0.652], ["O", 0.665, 0.6494, 0.8906], ["O", 0.6182, 0.8345, 0.6515], ["O", 0.9956, 0.332, 0.9021], ["Y", 0.8314, 0.3585, 0.9343], ["Y", 0.1263, 0.7975, 0.8052], ["Tb", 0.0029, 0.6196, 0.8694], ["O", 0.3215, 0.2872, 0.7039], ["O", 0.8291, 0.4135, 0.7103], ["Y", 0.6675, 0.983, 0.9285], ["O", 0.1483, 0.6704, 0.9069], ["Tb", 0.7625, 0.5518, 0.6809], ["O", 0.0002, 0.7121, 0.7027], ["O", 0.0925, 0.5936, 0.8276], ["O", 0.4265, 0.7526, 0.8335], ["O", 0.2647, 0.933, 0.8397], ["Tb", 0.0379, 0.1702, 0.8047], ["Y", 0.3676, 0.517, 0.6814], ["O", 0.6803, 0.5724, 0.7227], ["Y", 0.0017, 0.1233, 0.9337], ["Tb", 0.4134, 0.3744, 0.7984], ["O", 0.4463, 0.5669, 0.7794], ["Tb", 0.8068, 0.1997, 0.8689], ["O", 0.5811, 0.465, 0.8328], ["O", 0.5068, 0.9934, 0.9579], ["O", 0.1219, 0.9124, 0.7663], ["O", 0.9924, 0.9563, 0.958], ["Y", 0.9322, 0.8168, 0.7393], ["O", 0.1928, 0.8404, 0.9611], ["O", 0.8379, 0.161, 0.957], ["Tb", 0.2687, 0.5793, 0.8031], ["O", 0.8453, 0.5343, 0.9064], ["Y", 0.7741, 0.2479, 0.677], ["O", 0.313, 0.4861, 0.8984], ["Y", 0.1115, 0.6082, 0.6772], ["O", 0.797, 0.2741, 0.7635], ["O", 0.3013, 0.4357, 0.8352], ["O", 0.9455, 0.4662, 0.6515], ["Y", 0.1632, 0.4995, 0.931], ["O", 0.4822, 0.3102, 0.9013], ["Tb", 0.3466, 0.3456, 0.931], ["O", 0.6576, 0.3164, 0.9607], ["O", 0.2401, 0.7276, 0.7754], ["O", 0.5126, 0.0654, 0.6501], ["O", 0.2068, 0.3596, 0.6518], ["O", 0.815, 0.4012, 0.8525], ["Y", 0.3724, 0.8491, 0.7415], ["O", 0.8607, 0.156, 0.6508], ["Tb", 0.3358, 0.8212, 0.9314], ["Y", 0.4365, 0.1945, 0.6779], ["O", 0.7596, 0.7594, 0.7739], ["O", 0.6694, 0.8342, 0.9589], ["O", 0.9337, 0.1997, 0.713], ["O", 0.7771, 0.8792, 0.7217], ["O", 0.8368, 0.0212, 0.8971], ["Tb", 0.0034, 0.3922, 0.7376], ["O", 0.5336, 0.5095, 0.6563], ["O", 0.2177, 0.2133, 0.7802], ["O", 0.8666, 0.7281, 0.6524], ["O", 0.0607, 0.0738, 0.8474], ["O", 0.8547, 0.5479, 0.7831], ["Y", 0.1478, 0.3134, 0.8691], ["O", 0.4966, 0.8216, 0.8972], ["O", 0.5603, 0.8898, 0.7632], ["O", 0.3661, 0.0143, 0.7116], ["Tb", 0.7553, 0.6435, 0.8109], ["Y", 0.4797, 0.6354, 0.8661], ["Tb", 0.2031, 0.0253, 0.876], ["O", 0.6738, 0.1762, 0.9067], ["Tb", 0.587, 0.6956, 0.7435], ["O", 0.6532, 0.0356, 0.6986], ["Y", 0.6663, 0.6591, 0.9388], ["Tb", 0.6587, 0.4441, 0.8758], ["O", 0.4954, 0.5004, 0.9607], ["Y", 0.8664, 0.8722, 0.8681], ["Tb", 0.4888, 0.1607, 0.9326]]}, "structure_after_r2scan": {"lattice_angstrom": [[9.567, 5.524, 0.0], [-9.567, 5.524, 0.0], [0.0, 0.0, 45.809]], "sites_fractional": [["Ga", 0.9879, 0.4932, 0.6121], ["Ga", 0.1768, 0.832, 0.6121], ["Ga", 0.9987, 0.0056, 0.6131], ["Ga", 0.1737, 0.3402, 0.6121], ["Ga", 0.3292, 0.663, 0.6124], ["Ga", 0.3194, 0.1588, 0.6117], ["Ga", 0.506, 0.503, 0.6158], ["Ga", 0.6583, 0.8327, 0.6127], ["Ga", 0.5047, 0.0171, 0.6113], ["Ga", 0.6629, 0.3376, 0.6143], ["Ga", 0.8405, 0.681, 0.6129], ["Ga", 0.8401, 0.1668, 0.6118], ["N", 0.1606, 0.659, 0.5985], ["N", 0.3337, 0.0016, 0.5972], ["N", 0.1614, 0.1693, 0.5976], ["N", 0.3426, 0.5055, 0.5985], ["N", 0.4937, 0.839, 0.5994], ["N", 0.4931, 0.3297, 0.6003], ["N", 0.668, 0.6707, 0.5994], ["N", 0.8287, 0.9955, 0.5982], ["N", 0.6764, 0.1782, 0.5987], ["N", 0.827, 0.5053, 0.5991], ["N", 0.0113, 0.8429, 0.5993], ["N", 0.0036, 0.3357, 0.5983], ["Ga", 0.1658, 0.6654, 0.5559], ["Ga", 0.3332, 0.0001, 0.5552], ["Ga", 0.1657, 0.1669, 0.5555], ["Ga", 0.3353, 0.5008, 0.5562], ["Ga", 0.4989, 0.8341, 0.5563], ["Ga", 0.4991, 0.3333, 0.5569], ["Ga", 0.6664, 0.6667, 0.5565], ["Ga", 0.8328, 0.999, 0.5558], ["Ga", 0.6686, 0.169, 0.556], ["Ga", 0.832, 0.5007, 0.5563], ["Ga", 0.0019, 0.8351, 0.5563], ["Ga", 0.001, 0.3339, 0.5559], ["N", 0.0, 0.5, 0.5418], ["N", 0.1667, 0.8333, 0.5418], ["N", 0.0, 0.0, 0.5418], ["N", 0.1667, 0.3333, 0.5418], ["N", 0.3333, 0.6667, 0.5418], ["N", 0.3333, 0.1667, 0.5418], ["N", 0.5, 0.5, 0.5418], ["N", 0.6667, 0.8333, 0.5418], ["N", 0.5, 0.0, 0.5418], ["N", 0.6667, 0.3333, 0.5418], ["N", 0.8333, 0.6667, 0.5418], ["N", 0.8333, 0.1667, 0.5418], ["Ga", 0.0, 0.5, 0.4991], ["Ga", 0.1667, 0.8333, 0.4991], ["Ga", 0.0, 0.0, 0.4991], ["Ga", 0.1667, 0.3333, 0.4991], ["Ga", 0.3333, 0.6667, 0.4991], ["Ga", 0.3333, 0.1667, 0.4991], ["Ga", 0.5, 0.5, 0.4991], ["Ga", 0.6667, 0.8333, 0.4991], ["Ga", 0.5, 0.0, 0.4991], ["Ga", 0.6667, 0.3333, 0.4991], ["Ga", 0.8333, 0.6667, 0.4991], ["Ga", 0.8333, 0.1667, 0.4991], ["N", 0.1667, 0.6667, 0.4851], ["N", 0.3333, 1.0, 0.4851], ["N", 0.1667, 0.1667, 0.4851], ["N", 0.3333, 0.5, 0.4851], ["N", 0.5, 0.8333, 0.4851], ["N", 0.5, 0.3333, 0.4851], ["N", 0.6667, 0.6667, 0.4851], ["N", 0.8333, 1.0, 0.4851], ["N", 0.6667, 0.1667, 0.4851], ["N", 0.8333, 0.5, 0.4851], ["N", 0.0, 0.8333, 0.4851], ["N", 1.0, 0.3333, 0.4851], ["Ga", 0.1667, 0.6667, 0.4424], ["Ga", 0.3333, 1.0, 0.4424], ["Ga", 0.1667, 0.1667, 0.4424], ["Ga", 0.3333, 0.5, 0.4424], ["Ga", 0.5, 0.8333, 0.4424], ["Ga", 0.5, 0.3333, 0.4424], ["Ga", 0.6667, 0.6667, 0.4424], ["Ga", 0.8333, 1.0, 0.4424], ["Ga", 0.6667, 0.1667, 0.4424], ["Ga", 0.8333, 0.5, 0.4424], ["Ga", 0.0, 0.8333, 0.4424], ["Ga", 1.0, 0.3333, 0.4424], ["N", 0.0, 0.5, 0.4284], ["N", 0.1667, 0.8333, 0.4284], ["N", 0.0, 0.0, 0.4284], ["N", 0.1667, 0.3333, 0.4284], ["N", 0.3333, 0.6667, 0.4284], ["N", 0.3333, 0.1667, 0.4284], ["N", 0.5, 0.5, 0.4284], ["N", 0.6667, 0.8333, 0.4284], ["N", 0.5, 0.0, 0.4284], ["N", 0.6667, 0.3333, 0.4284], ["N", 0.8333, 0.6667, 0.4284], ["N", 0.8333, 0.1667, 0.4284], ["Ga", 0.0, 0.5, 0.3857], ["Ga", 0.1667, 0.8333, 0.3857], ["Ga", 0.0, 0.0, 0.3857], ["Ga", 0.1667, 0.3333, 0.3857], ["Ga", 0.3333, 0.6667, 0.3857], ["Ga", 0.3333, 0.1667, 0.3857], ["Ga", 0.5, 0.5, 0.3857], ["Ga", 0.6667, 0.8333, 0.3857], ["Ga", 0.5, 0.0, 0.3857], ["Ga", 0.6667, 0.3333, 0.3857], ["Ga", 0.8333, 0.6667, 0.3857], ["Ga", 0.8333, 0.1667, 0.3857], ["N", 0.1667, 0.6667, 0.3717], ["N", 0.3333, 1.0, 0.3717], ["N", 0.1667, 0.1667, 0.3717], ["N", 0.3333, 0.5, 0.3717], ["N", 0.5, 0.8333, 0.3717], ["N", 0.5, 0.3333, 0.3717], ["N", 0.6667, 0.6667, 0.3717], ["N", 0.8333, 1.0, 0.3717], ["N", 0.6667, 0.1667, 0.3717], ["N", 0.8333, 0.5, 0.3717], ["N", 0.0, 0.8333, 0.3717], ["N", 1.0, 0.3333, 0.3717], ["H", 0.3333, 1.0, 0.3495], ["H", 0.1667, 0.1667, 0.3495], ["H", 0.3333, 0.5, 0.3495], ["H", 0.5, 0.8333, 0.3495], ["H", 0.6667, 0.6667, 0.3495], ["H", 0.6667, 0.1667, 0.3495], ["H", 0.8333, 0.5, 0.3495], ["H", 0.0, 0.8333, 0.3495], ["H", 1.0, 0.3333, 0.3495], ["Ga", 0.9993, 0.4993, 0.0014], ["Ga", 0.1755, 0.8351, 0.001], ["Ga", 0.9995, 0.9891, 0.0001], ["Ga", 0.1656, 0.3295, 0.9986], ["Ga", 0.3308, 0.6594, 0.9993], ["Ga", 0.331, 0.1697, 0.9984], ["Ga", 0.4999, 0.4978, 0.0011], ["Ga", 0.6685, 0.833, 0.9985], ["Ga", 0.5017, 0.9966, 0.9993], ["Ga", 0.6617, 0.3288, 0.0009], ["Ga", 0.8349, 0.6615, 0.0018], ["Ga", 0.8366, 0.1658, 0.9975], ["N", 0.1683, 0.665, 0.0145], ["N", 0.3399, 0.0061, 0.0134], ["N", 0.1629, 0.1625, 0.0134], ["N", 0.3309, 0.4943, 0.0139], ["N", 0.4993, 0.8287, 0.0129], ["N", 0.4976, 0.3313, 0.0147], ["N", 0.6685, 0.6675, 0.0138], ["N", 0.835, 0.9986, 0.0129], ["N", 0.6692, 0.1628, 0.0131], ["N", 0.83, 0.4933, 0.015], ["N", 0.004, 0.8276, 0.0148], ["N", 0.0006, 0.3309, 0.0132], ["Ga", 0.1671, 0.6666, 0.0568], ["Ga", 0.3349, 0.0018, 0.0562], ["Ga", 0.1665, 0.1665, 0.0561], ["Ga", 0.3324, 0.499, 0.0564], ["Ga", 0.5, 0.8327, 0.056], ["Ga", 0.4994, 0.3328, 0.0568], ["Ga", 0.6668, 0.6673, 0.0565], ["Ga", 0.8335, 0.0002, 0.0559], ["Ga", 0.6675, 0.1659, 0.056], ["Ga", 0.8328, 0.4989, 0.0572], ["Ga", 0.0008, 0.8329, 0.057], ["Ga", 0.0, 0.3323, 0.0561], ["N", 0.0, 0.5, 0.0707], ["N", 0.1667, 0.8333, 0.0707], ["N", 0.0, 0.0, 0.0707], ["N", 0.1667, 0.3333, 0.0707], ["N", 0.3333, 0.6667, 0.0707], ["N", 0.3333, 0.1667, 0.0707], ["N", 0.5, 0.5, 0.0707], ["N", 0.6667, 0.8333, 0.0707], ["N", 0.5, 0.0, 0.0707], ["N", 0.6667, 0.3333, 0.0707], ["N", 0.8333, 0.6667, 0.0707], ["N", 0.8333, 0.1667, 0.0707], ["Ga", 0.0, 0.5, 0.1134], ["Ga", 0.1667, 0.8333, 0.1134], ["Ga", 0.0, 0.0, 0.1134], ["Ga", 0.1667, 0.3333, 0.1134], ["Ga", 0.3333, 0.6667, 0.1134], ["Ga", 0.3333, 0.1667, 0.1134], ["Ga", 0.5, 0.5, 0.1134], ["Ga", 0.6667, 0.8333, 0.1134], ["Ga", 0.5, 0.0, 0.1134], ["Ga", 0.6667, 0.3333, 0.1134], ["Ga", 0.8333, 0.6667, 0.1134], ["Ga", 0.8333, 0.1667, 0.1134], ["N", 0.1667, 0.6667, 0.1274], ["N", 0.3333, 1.0, 0.1274], ["N", 0.1667, 0.1667, 0.1274], ["N", 0.3333, 0.5, 0.1274], ["N", 0.5, 0.8333, 0.1274], ["N", 0.5, 0.3333, 0.1274], ["N", 0.6667, 0.6667, 0.1274], ["N", 0.8333, 1.0, 0.1274], ["N", 0.6667, 0.1667, 0.1274], ["N", 0.8333, 0.5, 0.1274], ["N", 0.0, 0.8333, 0.1274], ["N", 1.0, 0.3333, 0.1274], ["Ga", 0.1667, 0.6667, 0.1701], ["Ga", 0.3333, 1.0, 0.1701], ["Ga", 0.1667, 0.1667, 0.1701], ["Ga", 0.3333, 0.5, 0.1701], ["Ga", 0.5, 0.8333, 0.1701], ["Ga", 0.5, 0.3333, 0.1701], ["Ga", 0.6667, 0.6667, 0.1701], ["Ga", 0.8333, 1.0, 0.1701], ["Ga", 0.6667, 0.1667, 0.1701], ["Ga", 0.8333, 0.5, 0.1701], ["Ga", 0.0, 0.8333, 0.1701], ["Ga", 1.0, 0.3333, 0.1701], ["N", 0.0, 0.5, 0.1841], ["N", 0.1667, 0.8333, 0.1841], ["N", 0.0, 0.0, 0.1841], ["N", 0.1667, 0.3333, 0.1841], ["N", 0.3333, 0.6667, 0.1841], ["N", 0.3333, 0.1667, 0.1841], ["N", 0.5, 0.5, 0.1841], ["N", 0.6667, 0.8333, 0.1841], ["N", 0.5, 0.0, 0.1841], ["N", 0.6667, 0.3333, 0.1841], ["N", 0.8333, 0.6667, 0.1841], ["N", 0.8333, 0.1667, 0.1841], ["Ga", 0.0, 0.5, 0.2268], ["Ga", 0.1667, 0.8333, 0.2268], ["Ga", 0.0, 0.0, 0.2268], ["Ga", 0.1667, 0.3333, 0.2268], ["Ga", 0.3333, 0.6667, 0.2268], ["Ga", 0.3333, 0.1667, 0.2268], ["Ga", 0.5, 0.5, 0.2268], ["Ga", 0.6667, 0.8333, 0.2268], ["Ga", 0.5, 0.0, 0.2268], ["Ga", 0.6667, 0.3333, 0.2268], ["Ga", 0.8333, 0.6667, 0.2268], ["Ga", 0.8333, 0.1667, 0.2268], ["N", 0.1667, 0.6667, 0.2408], ["N", 0.3333, 1.0, 0.2408], ["N", 0.1667, 0.1667, 0.2408], ["N", 0.3333, 0.5, 0.2408], ["N", 0.5, 0.8333, 0.2408], ["N", 0.5, 0.3333, 0.2408], ["N", 0.6667, 0.6667, 0.2408], ["N", 0.8333, 1.0, 0.2408], ["N", 0.6667, 0.1667, 0.2408], ["N", 0.8333, 0.5, 0.2408], ["N", 0.0, 0.8333, 0.2408], ["N", 1.0, 0.3333, 0.2408], ["H", 0.3333, 1.0, 0.263], ["H", 0.1667, 0.1667, 0.263], ["H", 0.3333, 0.5, 0.263], ["H", 0.5, 0.8333, 0.263], ["H", 0.6667, 0.6667, 0.263], ["H", 0.6667, 0.1667, 0.263], ["H", 0.8333, 0.5, 0.263], ["H", 0.0, 0.8333, 0.263], ["H", 1.0, 0.3333, 0.263], ["Tb", 0.4599, 0.8699, 0.6722], ["O", 0.9591, 0.2772, 0.8364], ["O", 0.3107, 0.637, 0.9596], ["O", 0.6938, 0.7796, 0.8438], ["O", 0.3286, 0.1938, 0.9585], ["O", 0.1674, 0.2105, 0.9015], ["O", 0.0644, 0.0107, 0.7123], ["Y", 0.6374, 0.8855, 0.8093], ["Y", 0.1016, 0.2108, 0.6856], ["Tb", 0.8963, 0.4019, 0.8064], ["Tb", 0.6917, 0.4058, 0.75], ["O", 0.833, 0.042, 0.7883], ["Y", 0.7966, 0.9606, 0.6802], ["O", 0.9889, 0.4961, 0.9614], ["O", 0.478, 0.2819, 0.7643], ["O", 0.3419, 0.9709, 0.9008], ["O", 0.9893, 0.0152, 0.6539], ["Y", 0.2574, 0.1246, 0.7436], ["O", 0.1515, 0.4592, 0.7018], ["Tb", 0.0234, 0.7795, 0.936], ["Y", 0.433, 0.9195, 0.8604], ["O", 0.9462, 0.7508, 0.8422], ["O", 0.6314, 0.0411, 0.8394], ["O", 0.2657, 0.1056, 0.6505], ["Tb", 0.751, 0.0621, 0.7459], ["O", 0.8356, 0.6482, 0.9618], ["O", 0.4128, 0.7243, 0.7122], ["Tb", 0.0834, 0.8966, 0.6737], ["O", 0.3192, 0.6492, 0.6532], ["O", 0.158, 0.3222, 0.957], ["O", 0.0695, 0.3994, 0.7808], ["O", 0.0254, 0.9105, 0.8995], ["O", 0.6495, 0.3411, 0.6561], ["O", 0.2079, 0.8147, 0.6525], ["O", 0.5584, 0.5496, 0.8991], ["O", 0.6255, 0.8362, 0.6527], ["O", 0.9754, 0.3753, 0.8967], ["Y", 0.8137, 0.3815, 0.9334], ["Y", 0.1282, 0.8139, 0.8081], ["Tb", 0.9845, 0.5915, 0.8708], ["O", 0.3172, 0.2863, 0.7035], ["O", 0.8137, 0.4057, 0.7098], ["Y", 0.6742, 0.9947, 0.9286], ["O", 0.1286, 0.6735, 0.9092], ["Tb", 0.7583, 0.5496, 0.6808], ["O", 0.0015, 0.7094, 0.7042], ["O", 0.0817, 0.5958, 0.8272], ["O", 0.42, 0.7498, 0.8331], ["O", 0.2749, 0.9579, 0.8397], ["Tb", 0.0361, 0.1835, 0.8034], ["Y", 0.3648, 0.5112, 0.6812], ["O", 0.6817, 0.5807, 0.7235], ["Y", 0.0092, 0.1151, 0.9342], ["Tb", 0.4041, 0.3791, 0.7982], ["O", 0.4308, 0.5667, 0.7788], ["Tb", 0.789, 0.2011, 0.8682], ["O", 0.562, 0.4763, 0.836], ["O", 0.5054, 0.9854, 0.9577], ["O", 0.1031, 0.919, 0.7693], ["O", 0.9989, 0.9557, 0.9605], ["Y", 0.9217, 0.8121, 0.7411], ["O", 0.207, 0.8494, 0.9613], ["O", 0.8437, 0.1637, 0.9561], ["Tb", 0.2584, 0.586, 0.8019], ["O", 0.8143, 0.5472, 0.9045], ["Y", 0.7595, 0.2385, 0.6767], ["O", 0.2859, 0.4996, 0.8968], ["Y", 0.1127, 0.6082, 0.6771], ["O", 0.7876, 0.2746, 0.7633], ["O", 0.2831, 0.4347, 0.8337], ["O", 0.945, 0.4674, 0.6519], ["Y", 0.1381, 0.4864, 0.9322], ["O", 0.4299, 0.2536, 0.8964], ["Tb", 0.3581, 0.3717, 0.9268], ["O", 0.6389, 0.3094, 0.961], ["O", 0.2384, 0.7469, 0.7764], ["O", 0.5166, 0.0663, 0.6508], ["O", 0.2105, 0.3548, 0.6511], ["O", 0.7916, 0.3995, 0.8501], ["Y", 0.3711, 0.858, 0.7417], ["O", 0.8592, 0.1569, 0.6516], ["Tb", 0.3374, 0.8031, 0.9301], ["Y", 0.4316, 0.1928, 0.6783], ["O", 0.738, 0.7542, 0.7787], ["O", 0.6762, 0.8372, 0.9573], ["O", 0.9224, 0.1932, 0.7131], ["O", 0.7721, 0.8792, 0.7243], ["O", 0.8443, 0.0482, 0.8956], ["Tb", 0.9916, 0.3907, 0.7359], ["O", 0.5348, 0.5127, 0.6563], ["O", 0.2117, 0.2292, 0.7771], ["O", 0.8738, 0.7253, 0.6524], ["O", 0.0753, 0.0976, 0.8454], ["O", 0.8361, 0.5473, 0.7833], ["Y", 0.1295, 0.3281, 0.8682], ["O", 0.5045, 0.827, 0.897], ["O", 0.5535, 0.8862, 0.7643], ["O", 0.3573, 0.0195, 0.7126], ["Tb", 0.7543, 0.6439, 0.8156], ["Y", 0.4671, 0.6235, 0.8653], ["Tb", 0.2305, 0.0646, 0.8774], ["O", 0.6616, 0.1899, 0.9069], ["Tb", 0.578, 0.6961, 0.7444], ["O", 0.6441, 0.0294, 0.7], ["Y", 0.6745, 0.6557, 0.9379], ["Tb", 0.6223, 0.4128, 0.8761], ["O", 0.5053, 0.5057, 0.9611], ["Y", 0.897, 0.9175, 0.8651], ["Tb", 0.4641, 0.1411, 0.9345]]}, "definitions": "The barrier for holes is the channel's valence edge less the insulator's, and that for electrons is the insulator's conduction edge less the channel's. By our own rule, the glass's valence edge passes over one filled level for every 20 anions, which in oxides usually puts it 0.2 to 0.7 eV under the highest, and with nitrogen can put it further. Its conduction edge passes over up to as many empty levels that are spread over fewer than ten atoms.", "run_times": ["r²SCAN and HSE06 on the channel's crystal in our DFT code (4 atoms): 11 s on 16 vCPUs (Intel Xeon).", "melt, quench and vibrations of the glass with PET-MAD, 6 runs (95 atoms): 1,433 to 2,100 s each on 4 vCPUs (AMD EPYC).", "r²SCAN relaxation of the glass in our DFT code, 6 runs (95 atoms): 122 to 414 s each on 16 vCPUs (AMD EPYC, Intel Xeon).", "levels of the glass in our DFT code, once with HSE06 and twice with dielectric-dependent PBE0, 6 runs (95 atoms): 198 to 350 s each on 16 vCPUs (AMD EPYC, Intel Xeon).", "melt and quench of the insulator on the channel with PET-MAD, 10 runs (277 atoms): 621 to 1,674 s each on 16 vCPUs (AMD EPYC, Intel Xeon).", "r²SCAN relaxation of the stack in our DFT code, 10 runs (367 atoms): 305 to 1,172 s each on 16 vCPUs (AMD EPYC, Intel Xeon)."]}